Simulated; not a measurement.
{"formula": "InP", "space_group": "P6_3mc", "property": "surface energy and band edges", "of": {"face": "(1 1 -2 0)", "termination": "InP, with InP at 2.08 Å beneath it as cut"}, "method": {"name": "r²SCAN+rVV10 on a slab, with HSE06 for the band edges that are marked so", "program": "dft", "known_error": "In our tests on ten faces, ionisation energies were on average 0.4 eV off in HSE06 and 0.8 in r²SCAN, and up to 1.1 and 1.7 too low (MgO), and seven faces' affinities 0.3 and 0.4 eV off on average, and up to 0.9 and 1.2; the surface energy is untested."}, "notes": ["The cut breaks 8.2 In–P (2.55 Å) bonds per nm², for the two new faces together.", "The slab is bare and stoichiometric. A learned potential (PET-OMat) chose its cut and starting positions, from which r²SCAN+rVV10 relaxed it, with its middle held. A reconstruction may have been missed.", "The remaining notes are on the crystal's structure and ground state.", "The gap in r²SCAN+rVV10 is typically 20 to 30% too narrow, by our tests."], "values": {"surface_energy_J_per_m2": 0.77, "ionisation_energy_eV": 5.3, "electron_affinity_eV": 4.17, "ionisation_energy_hse06_eV": 5.49, "electron_affinity_hse06_eV": 4.0, "gap_at_face_eV": 1.13, "tensile_surface_stress_averaged_over_directions_N_per_m": 0.4, "outer_atoms_move_out_from_slab_middle_A": {"In": -0.45, "P": 0.2}}, "measured": ["Measured on InP (zincblende, F-43m): electron affinity 4.35 eV (300 K).", "Measured on InP (F-43m): electron affinity 4.37 eV (approximate value).", "Measured on InP (F-43m): electron affinity 4.38 eV (p-type).", "Measured on InP (F-43m): ionisation energy 5.7 eV (photoemission threshold).", "Measured on InP (F-43m): ionisation energy 5.75 eV.", "Measured on InP (phase not stated): ionisation energy 5.69 eV (photothreshold).", "Measured on InP (F-43m): surface energy 0.86 J/m² (single crystal, (110) face, indentation bend fracture)."], "structure": {"cell": {"a": 4.155, "c": 6.82}, "sites": [["In", "2b", "1/3", "2/3", 0], ["P", "2b", "1/3", "2/3", 0.3745]], "relaxed_in": "r²SCAN+rVV10", "starting_structure": "a calculated one from the Open Quantum Materials Database", "slab": {"atoms": 40, "thickness_A": 20.8, "surface_cell": {"a": 6.82, "b": 7.2, "gamma": 90.0}}}, "ground_state": {"method": "r²SCAN+rVV10", "program": "dft", "energy_above_hull_meV_per_atom": 0, "magnetic_order": "none"}, "run_times": {"this_property": ["The learned potential PET-OMat, first guess at the structure, which DFT may not use (4 atoms): 14 s on 4 vCPUs (AMD EPYC).", "The learned potential PET-OMat, screening and relaxations of candidate slabs, 3 runs (at most 128 atoms): from 29 s (1 face) to 96 s (12 faces) on 16 vCPUs, summing to 2.9 min.", "r²SCAN+rVV10 relaxation in a fixed cell, 6 runs (cell with vacuum, 4 steps): from 10 s (16 atoms, 12 k-points) to 31 s (48 atoms, 6 k-points) on 16 vCPUs (AMD EPYC), summing to 2.1 min.", "r²SCAN+rVV10 single point, 9 runs: from 5 s (4 atoms, 105 k-points) to 35 s (28 atoms, 9 k-points, cell with vacuum) on 4 vCPUs (AMD EPYC), summing to 2.7 min.", "r²SCAN+rVV10 single point, 3 runs (cell with vacuum): from 15 s (32 atoms, 6 k-points) to 19 s (48 atoms, 6 k-points) on 16 vCPUs (AMD EPYC), summing to 50 s.", "r²SCAN+rVV10 single point with band energies, 3 runs (cell with vacuum): from 36 s (40 atoms, 9 k-points, bands at 16 k-points) to 44 s (48 atoms, 6 k-points, bands at 14 k-points) on 16 vCPUs (AMD EPYC), summing to 2.0 min.", "r²SCAN+rVV10 single point with band energies, 2 runs (4 atoms, bands at 1 k-point): 5 s (196 k-points) and 5 s (75 k-points) on 4 vCPUs (AMD EPYC).", "HSE06 single point (4 atoms, 196 k-points): 7 s on 16 vCPUs (AMD EPYC).", "HSE06 single point, 3 runs (cell with vacuum): from 91 s (16 atoms, 6 k-points) to 7.9 min (32 atoms, 4 k-points) on 16 vCPUs (AMD EPYC), summing to 13 min.", "Together these used 5.8 vCPU-hours.", "These runs were for 3 cuts of its faces together."]}}